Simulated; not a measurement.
{"formula": "Rb3Ta2AsS11", "space_group": "Cc", "property": "band gap", "method": {"name": "HSE06, without phonons or spin–orbit coupling, but for the values that name the coupling", "program": "dft", "known_error": "In our tests on 150 semiconductors to which it gave 1 to 4 eV, HSE06 missed the measured gap by 0.3 eV on average, and was up to about 1 eV too narrow in ionic ones."}, "notes": ["HSE06's band edges were sought on its k-mesh, at points where the ground state's bands lie at or near their edges, and where its own levels pointed to a narrower gap. So a place that symmetry doesn't fix is usually taken from those bands, and is only rough.", "The change that spin–orbit coupling makes to the gap is from HSE06 made self-consistent with it.", "Coordinates of k are in the reciprocal axes of the conventional cell."], "values": {"band_gap_eV": 2.78, "gap_type": "indirect", "valence_top_at": "Γ", "conduction_bottom_at": "near k = (0.85, 0, −0.58)", "least_direct_gap_eV": 2.85, "least_direct_gap_at": "near k = (0.71, 0.02, 0.39)", "band_gap_with_spin_orbit_eV": 2.75, "least_direct_gap_with_spin_orbit_eV": 2.83}, "measured": ["Measured: optical gap 2.21 eV (powder, electronic absorption spectroscopy)."], "structure": {"cell": {"a": 14.492, "b": 12.793, "c": 9.602, "beta": 99.45}, "sites": [["Rb", "4a", 0, 0.0655, 0], ["Rb", "4a", 0.1175, 0.4188, 0.7573], ["Rb", "4a", 0.2478, 0.0782, 0.6701], ["Ta", "4a", 0.1998, 0.2303, 0.2773], ["Ta", "4a", 0.3851, 0.2928, 0.091], ["As", "4a", 0.4656, 0.1568, 0.8296], ["S", "4a", 0.0317, 0.1672, 0.681], ["S", "4a", 0.0959, 0.3047, 0.074], ["S", "4a", 0.1177, 0.3424, 0.4293], ["S", "4a", 0.1328, 0.0826, 0.3308], ["S", "4a", 0.202, 0.2085, 0.0217], ["S", "4a", 0.2986, 0.4566, 0.0359], ["S", "4a", 0.3052, 0.4057, 0.2415], ["S", "4a", 0.332, 0.2509, 0.473], ["S", "4a", 0.3658, 0.1673, 0.3024], ["S", "4a", 0.3997, 0.3151, 0.8379], ["S", "4a", 0.4012, 0.1032, 0.0196]], "relaxed_in": "r²SCAN+rVV10", "starting_structure": "a measured one from the Crystallography Open Database"}, "ground_state": {"method": "r²SCAN+rVV10", "program": "dft", "energy_above_hull_meV_per_atom": 0, "band_gap_eV": 2.1, "band_gap_with_spin_orbit_eV": 2.08, "magnetic_order": "none"}, "run_times": {"this_property": ["HSE06 single point with band energies (34 atoms, 12 k-points, bands at 5 k-points): 90 s on 32 vCPUs (Intel Xeon).", "HSE06 single point with band energies (34 atoms, 9 k-points, bands at 2 k-points): 36 s on 32 vCPUs (AMD EPYC).", "HSE06+SOC single point with band energies (34 atoms, 9 k-points, bands at 2 k-points): 5.6 min on 32 vCPUs (AMD EPYC).", "Together these used 4.1 vCPU-hours."]}}